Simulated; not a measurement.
{"formula": "LaMg5Ag2", "space_group": "Immm", "property": "plasma frequency and Fermi velocity", "method": {"name": "r²SCAN", "program": "The DFT code and BoltzTraP2 26.3.1", "known_error": "In our tests on 28 metals, its plasma frequencies missed the measured ones by 13% in the median and were mostly too high, most of all in the magnets Fe and FeSn, at 1.7 and 2.6 times the measured."}, "notes": ["BoltzTraP2 interpolated the bands from 1272 irreducible k-points. The sums over the Fermi surface are at 300 K, without spin–orbit coupling. The plasma frequency is Drude's, unscreened. All electrons are taken to have one mean free path λ, which isn't calculated. Correlations that make electrons heavier are left out."], "values": {"plasma_frequency_eV": 5.06, "rms_fermi_velocity_1e5_m_per_s": 6.37, "resistivity_times_mean_free_path_1e-16_ohm_m2": 13.1, "lowest_plasma_frequency_eV": 4.35, "highest_plasma_frequency_eV": 5.55, "resistivity_times_mean_free_path_along_best_axis_1e-16_ohm_m2": 10.8, "resistivity_times_mean_free_path_along_worst_axis_1e-16_ohm_m2": 17.3}, "structure": {"cell": {"a": 4.253, "b": 8.312, "c": 10.667}, "sites": [["La", "2a", 0, 0, 0], ["Mg", "2d", 0.5, 0, 0.5], ["Mg", "8l", 0, 0.1897, 0.3473], ["Ag", "4j", 0.5, 0, 0.241]], "relaxed_in": "r²SCAN", "starting_structure": "a calculated one from the Alexandria database"}, "ground_state": {"method": "r²SCAN", "program": "dft", "energy_above_hull_meV_per_atom": 18, "magnetic_order": "none"}, "notes_on_the_results": {"notes": ["The plasma frequency is 5.55 eV along a, 5.22 along c and 4.35 along b, with a root mean square of 5.06. On their own k-mesh, these sums have 0.57 states per eV and atom at the Fermi level.", "The resistivity times λ is 10.8 × 10⁻¹⁶ Ω m² along a, 12.6 along c and 17.3 along b, with a harmonic mean of 13.1."]}, "run_times": {"this_property": ["r²SCAN single point with band energies (8 atoms, 288 k-points, bands at 78 k-points): 20 s on 4 vCPUs (AMD EPYC).", "r²SCAN single point with band energies, 6 runs (8 atoms, 288 k-points): from 14 s (bands at 320 k-points) to 35 s (bands at 1,272 k-points) on 16 vCPUs (AMD EPYC), summing to 1.9 min.", "BoltzTraP2, band interpolation and Boltzmann transport, 4 runs (8 atoms, 6 bands): from 6 s (78 irreducible k-points) to 14 s (1,272 irreducible k-points) on 4 vCPUs (Intel Xeon), summing to 35 s.", "Together these used 35 vCPU-minutes."]}}